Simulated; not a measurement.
{"film": "amorphous Ga–Zn oxide (Ga:Zn = 2:1)", "defect": "one added H", "method": "Plane-wave PAW DFT in VASP 6.6.1, with the potentials In_d, Ga_d_GW, Zn, O and H, at 450 eV, in a periodic amorphous cell of about 72 metal atoms, made self-consistent at the one k-point (¼, ¼, ¼). Each run begins with a rough one in PBEsol, which in a charged cell gives a BRMIX warning, as it starts from neutral atoms. Every run is a single point at a structure that r²SCAN relaxed in our DFT code, in a cell that a learned potential had quenched. A defect's structure is a minimum from a search about one site. It needn't be the lowest there, nor its charge the stable one. The cell has one defect for about 100 O, and a uniform background cancels any charge. Its O are matched to the perfect film's by the least movement, which also names any vacant site, and a distance from the defect is from the nearest of that site and its H. The O K edge is the absorption of X-rays by one O's 1s electron, in the dipole approximation, as the mean of three polarisations. The cell is made self-consistent, without spin, with a whole 1s electron or half of one taken from that O and from the cell, in the meta-GGA r²SCAN or LAK. With that density held, the empty levels are found at four special k-points. A line's energy is its level, plus the cost in total energy of the whole hole in the same functional, plus one constant for each method, which puts crystalline ZnO's highest peak at 537.6 eV, the median of seven published spectra, which span 1.1 eV. Lines are Gaussians, 1 eV wide at half height, and there are no vibrations or excitations of a second electron. Everything is for 528 to 548 eV. The edge is where the cross-section first reaches 0.25 Mb, the mean energy is weighted by it, and a peak is a maximum that stands out by 3% of the highest. An initial-state shift is the depth of r²SCAN's 1s level with no hole, less the mean in the perfect cell. For that, the levels of the half of the atoms that lie furthest from the defect are aligned with the perfect cell's. The O is the hydroxyl's, or at a vacancy the one within 4 Å whose level the vacancy changes most, up or down. It's compared with the O at the same site of the perfect film. A film's spectrum would be the mean over all its O. The initial-state shifts aren't corrected for the charged defect's periodic images or background. In, Ga and Zn count as bonded to O within 2.65, 2.35 and 2.5 Å, and to H within 2.45, 2.2 and 2.25, and H to O within 1.3.", "film's_making": "The film is modelled by 8 cubic, periodic and stoichiometric cells of 168 atoms, with no surface and no hydrogen of their own. A learned potential cooled each from a melt, at 10 K/ps from 1,900 to 700 K, at no pressure. r²SCAN relaxed the cells to zero pressure, though a cube keeps a shear stress of about 1 GPa, and aged them: it put a vacancy (neutral, and +2) or a proton at each O, or a hydride beside each metal atom, relaxed, undid that and relaxed again, and kept any form that was over 0.04 eV lower with no O–O or metal–metal bond. A wider search can still find lower ones. A sputtered or ALD film isn't made so, and its structure may differ.", "known_errors": "At three sites in r²SCAN with a whole hole, a 3×3×3 mesh in place of the four k-points changed the cross-section by 1% on average, and moved the edge and peaks by at most 0.1 eV, though a faint peak can come or go. No larger cell was tried, and no second code has repeated a spectrum.", "lab_check": "Six measured peaks of crystalline β-Ga₂O₃, In₂O₃ and Mg(OH)₂ were compared with our nearest ones. On the scale that we had fixed beforehand, from the highest peaks of ZnO and MgO, r²SCAN's with a whole hole were 1.0 eV off on average, or 30% of the peaks' spacing, which misses our bar of 15%. That matched different peaks of MgO, so after seeing the spectra we set the scale here on ZnO alone. On it the miss is 0.5 eV (15%) with a whole hole in either functional, which is no fresh test. Half a hole does as well on the oxides, but gives no separate first peak in the hydroxide. The heights weren't checked, and we found no measured spectrum of a film like these or of a defect.", "series": "O K edges: added H atoms in amorphous Ga–Zn oxide (Ga:Zn = 2:1)", "cell": {"name": "cell 6, site 79", "atoms_with_no_defect": "Ga48 Zn24 O96", "side_Å": 12.84, "film's_density_g/cm³": 5.08}, "charge": "+1", "hydrogen_is": "a hydroxyl", "atoms_within_4_Å_of_the_defect_or_described_below,_by_their_numbers_in_this_cell,_xyz_in_Å": "H 168: 0.00 0.00 0.00; O 121: -0.74 -0.33 -0.55; O 79: 0.82 1.59 1.19; Ga 6: -0.50 -2.23 -0.82; Zn 49: -2.32 0.31 0.76; Zn 68: -0.85 0.71 -2.38; O 91: 2.49 -1.05 0.38; Ga 40: 2.52 0.75 0.86; O 136: -1.42 0.00 2.50; O 157: 0.39 -2.89 0.56; Ga 35: -0.09 1.20 2.90; O 137: -2.21 2.26 0.71; O 106: 3.26 0.96 -0.90; O 155: 0.76 1.47 -3.10; O 109: 0.26 -2.59 -2.45; O 73: -1.98 2.23 -2.09; Ga 24: 1.08 3.41 0.72; O 165: -1.93 -0.72 -3.08; Zn 53: 2.31 -2.95 0.81; Ga 42: 3.61 -0.90 -1.07; O 139: -2.22 -2.98 -1.07; Ga 8: -1.77 3.41 -0.70; O 152: -3.70 -1.01 0.81", "O": "atom 121", "is": "a hydroxyl's O", "neighbours_(and_how_many_O_each_metal_has)": "Ga at 1.94 Å (4 O), Zn at 2.11 Å (4 O), Zn at 2.14 Å (4 O); H at 0.974 Å", "from_the_defect_Å": 0.97, "in_the_perfect_film": "Ga at 1.81 Å (4 O), Zn at 1.93 Å (4 O), Zn at 1.93 Å (4 O)", "moved_from_there_Å": 0.05, "initial-state_shift_in_r²SCAN_eV": 1.84, "of_which_the_change_from_the_perfect_film_eV": 2.26, "absorption_in_the_perfect_film": {"cross-section_in_Mb_at_every_0.5_eV_from_528_eV": {"r²SCAN, whole hole": "0.00 0.00 0.00 0.00 0.00 0.00 0.02 0.07 0.18 0.35 0.56 0.74 0.84 0.98 1.07 1.05 1.05 0.97 0.90 0.90 0.87 0.72 0.58 0.48 0.41 0.39 0.42 0.42 0.40 0.38 0.36 0.35 0.35 0.37 0.37 0.35 0.36 0.36 0.37 0.37 0.35", "r²SCAN, half a hole": "0.00 0.00 0.00 0.00 0.00 0.01 0.04 0.10 0.20 0.31 0.43 0.51 0.62 0.78 0.93 1.07 1.20 1.23 1.15 1.11 1.12 1.04 0.86 0.68 0.57 0.56 0.57 0.56 0.52 0.50 0.47 0.43 0.43 0.44 0.42 0.41 0.40 0.41 0.43 0.43 0.40", "LAK, whole hole": "0.00 0.00 0.00 0.00 0.00 0.01 0.03 0.09 0.21 0.40 0.61 0.74 0.86 1.04 1.07 0.99 0.98 0.92 0.89 0.89 0.82 0.65 0.53 0.45 0.38 0.38 0.40 0.39 0.38 0.36 0.35 0.35 0.35 0.36 0.34 0.34 0.36 0.36 0.36 0.35 0.34"}, "peaks_in_eV_(and_Mb)": {"r²SCAN, whole hole": "535.0 (1.07), 541.2 (0.43)", "r²SCAN, half a hole": "536.3 (1.24), 547.3 (0.44)", "LAK, whole hole": "534.8 (1.08)"}, "edge_eV": {"r²SCAN, whole hole": 532.22, "r²SCAN, half a hole": 532.23, "LAK, whole hole": 532.1}, "mean_energy_eV": {"r²SCAN, whole hole": 538.55, "r²SCAN, half a hole": 538.99, "LAK, whole hole": 538.46}}, "absorption_with_the_defect": {"cross-section_in_Mb_at_every_0.5_eV_from_528_eV": {"r²SCAN, whole hole": "0.00 0.00 0.00 0.00 0.00 0.00 0.00 0.00 0.00 0.00 0.01 0.04 0.11 0.24 0.60 1.06 1.35 1.47 1.59 1.74 1.70 1.43 1.10 0.82 0.65 0.54 0.47 0.40 0.35 0.33 0.35 0.38 0.36 0.35 0.32 0.30 0.30 0.30 0.32 0.35 0.33", "r²SCAN, half a hole": "0.00 0.00 0.00 0.00 0.00 0.00 0.00 0.00 0.00 0.00 0.00 0.02 0.08 0.19 0.37 0.57 0.71 0.85 1.04 1.24 1.49 1.83 2.00 1.73 1.23 0.95 0.79 0.64 0.53 0.50 0.53 0.51 0.49 0.46 0.41 0.38 0.37 0.38 0.40 0.38 0.37", "LAK, whole hole": "0.00 0.00 0.00 0.00 0.00 0.00 0.00 0.00 0.00 0.00 0.01 0.06 0.13 0.27 0.65 1.12 1.37 1.48 1.64 1.72 1.55 1.29 1.04 0.78 0.62 0.52 0.46 0.39 0.34 0.32 0.33 0.36 0.36 0.35 0.33 0.31 0.30 0.30 0.32 0.33 0.33"}, "peaks_in_eV_(and_Mb)": {"r²SCAN, whole hole": "537.7 (1.76)", "r²SCAN, half a hole": "539.0 (2.00)", "LAK, whole hole": "537.4 (1.72)"}, "edge_eV": {"r²SCAN, whole hole": 534.52, "r²SCAN, half a hole": 534.67, "LAK, whole hole": 534.46}, "mean_energy_eV": {"r²SCAN, whole hole": 539.22, "r²SCAN, half a hole": 540.06, "LAK, whole hole": 539.16}}, "change_from_the_perfect_film_eV": {"edge": {"r²SCAN, whole hole": 2.3, "r²SCAN, half a hole": 2.44, "LAK, whole hole": 2.36}, "mean energy": {"r²SCAN, whole hole": 0.68, "r²SCAN, half a hole": 1.07, "LAK, whole hole": 0.71}}, "run_times": ["r²SCAN ground state, with core levels and field gradients, in VASP, 2 runs (168 to 169 atoms): 411 to 552 s each on 16 vCPUs (Intel Xeon).", "r²SCAN single point with a core hole, and its absorption at that density, in VASP, 2 runs (168 to 169 atoms): 1,647 to 1,668 s each on 16 vCPUs (AMD EPYC, Intel Xeon).", "r²SCAN single point with half a core hole, and its absorption at that density, in VASP, 2 runs (168 to 169 atoms): 1,916 to 2,686 s each on 16 vCPUs (AMD EPYC, Intel Xeon).", "LAK single point with a core hole, and its absorption at that density, in VASP, 2 runs (168 to 169 atoms): 1,679 to 1,885 s each on 16 vCPUs (Intel Xeon).", "LAK ground state, with core levels and field gradients, in VASP, 2 runs (168 to 169 atoms): 666 to 760 s each on 16 vCPUs (Intel Xeon)."]}